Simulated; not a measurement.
{"formula": "LiAlSiO4·H2O", "space_group": "Pna2_1", "property": "a calculation that gave no result", "of": {"calculation": "a switching path"}, "method": {"name": "a switching path, for the crystal as relaxed in r²SCAN", "program": "The DFT code for the ground state"}, "notes": ["The remaining notes are on the crystal's structure and ground state.", "The gap in r²SCAN is typically 20 to 30% too narrow, by our tests."], "structure": {"cell": {"a": 10.466, "b": 8.123, "c": 4.961}, "sites": [["Li", "4a", 0.1908, 0.1859, 0], ["Al", "4a", 0.1548, 0.5853, 0.0062], ["H", "4a", 0.0188, 0.9529, 0.6235], ["H", "4a", 0.0254, 0.8307, 0.3738], ["Si", "4a", 0.1441, 0.3752, 0.5073], ["O", "4a", 0.0234, 0.0816, -0.0418], ["O", "4a", 0.0041, 0.6662, 0.0691], ["O", "4a", 0.1725, 0.399, 0.1866], ["O", "4a", 0.1839, 0.5449, 0.6639], ["O", "4a", 0.2306, 0.2247, 0.6223]], "relaxed_in": "r²SCAN", "starting_structure": "a calculated one from the Materials Project"}, "ground_state": {"method": "r²SCAN", "program": "dft", "energy_above_hull_meV_per_atom": 5, "magnetic_order": "none"}, "notes_on_the_results": {"notes": ["The polarisation would be the change from a reference, a non-polar structure halfway to the reversed crystal, and each near one that DFT was given couldn't be relaxed, or changed too far as it relaxed. The search went on to far references, which take a large shear, or a shift of over 1.2 Å for some atom or 0.56 Å as a root mean square, but any that DFT was given couldn't be relaxed, or changed too far as it relaxed. Of six far references that were found, DFT was given only the nearest two."]}, "run_times": {"this_calculation": ["r²SCAN relaxation, 11 runs (40 atoms): from 7 s (32 k-points, 2 steps) to 59 s (24 k-points, 31 steps) on 16 vCPUs, summing to 4.5 min.", "r²SCAN single point, 5 runs (40 atoms): from 10 s (108 k-points) to 15 s (90 k-points) on 16 vCPUs (AMD EPYC), summing to 60 s.", "The learned potential PET-OMat, screening of polarisation-switching paths (40 atoms, 6 paths): 1.9 min on 4 vCPUs (AMD EPYC).", "Together these used 96 vCPU-minutes."]}}